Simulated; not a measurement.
{"conductor": "PtAl2 (fluorite)", "space_group": "Fm-3m (225)", "shape": "a free-standing wire along [110]", "atoms_in_the_bare_cut's_repeat": "Al14Pt7", "nominal_diameter_nm_at_r²SCAN's_lattice": 1.05, "series": ["The wires of PtAl2 (fluorite) along [110]"], "about": "The ballistic conductance counts the channels that are open along the current, with the atoms at rest. It's the most that this perfect periodic structure could pass, with ideal contacts, and isn't a resistivity: a real line conducts far less once it's longer than a mean free path, and roughness can scatter its surface's states most.", "method": "Plane-wave PAW DFT in VASP, in r²SCAN, PBEsol, RPBE and PBEsol+SOC, at 450 eV, with the datasets Al and Pt, about 11 Å of vacuum and no dipole correction. The structure is r²SCAN's, and in PBEsol and RPBE it's scaled evenly to that method's own bulk volume, without being relaxed again. PBEsol+SOC adds spin–orbit coupling to PBEsol's converged potential, without further self-consistency. The self-consistent run, which gives the work function, has a Gaussian smearing of 0.06 eV, and k-points that span 60 Å or more. In its fixed potential we took the bands and their slopes at 42 k-points in r²SCAN, on a mesh that is 3 times as fine near the Fermi level. Our own script then continued each level linearly across its cell of that mesh, found the chemical potential at 300 K, and averaged the number of open channels over the electrons' energies. The bulk's values are calculated likewise, along the same direction. The nominal diameter and cross-section are those of a cylinder that holds the conductor's atoms at the bulk's mean volume for an atom. The excess energy is at 0 K, over as much of the bulk crystal as its atoms make. 1 fΩ m² is 10⁻¹⁵ Ω m², and one quantum is 77.5 µS.", "structure_found_by": "Of the round cuts of about this diameter through the crystal, we took the one that breaks the fewest bonds for its girth and keeps near the formula, by a count of bonds and not by DFT. It keeps r²SCAN's bulk lattice along its axis, in the shortest repeat. PBEsol relaxed all its atoms, both as cut and from a shaken start with no symmetry. The shaken one ended 1.132 eV lower, and r²SCAN then relaxed that. Longer repeats and other packings weren't searched, so it needn't be the lowest form, and a real wire might reconstruct or break up. r²SCAN's relaxation has 0.1 eV of smearing, and k-points that span 80 Å or more. With those it also tried a start with parallel moments and one with mixed signs. No moment of 0.1 μB stayed that lowers the cell by 3 meV, so the final runs start with no spin. r²SCAN was also searched again with its final run's settings, from parallel and mixed moments, and the lowest settled state is taken if it's over 3 meV lower, in that method alone and with no further relaxation.", "tests": "Our sums gave free electrons' exact conductance within 1% in one, two and three dimensions, but they can miscount at a node or a small gap, usually upwards, unless the mesh there is very fine. Several metals' bulk conductances are within about 1% of those that a second code, our DFT code, gave by another method, and CoSi's and CuAl2's within 3%. A finer mesh moved most tested bulks' by at most about 1%. In six wires, of Cu, Ru, Mo, NiAl, CoSi and NbAs, a cutoff of 600 eV, 5 Å more vacuum or denser k-points in the self-consistent run moved r²SCAN's conductance by at most 1.3%, its excess energy by 0.2% and its work function by 0.09 eV (2%). Two other settings matter more. ", "lab_check": "The conductance hasn't been checked against measurements. The work functions missed our check, on 24 clean faces of ten elements, in films of 1.5 nm or more, against Derry, Kern and Worth's recommended values (as arXiv:1902.07811 quotes them). On average r²SCAN's were 0.28 eV (5.9%) off, PBEsol's 0.20 eV (4.2%) and RPBE's 0.41 eV (8.7%), mostly too low, where our mark was 5%. Their changes between faces were 38 to 43% off, against a mark of 35%, though about 89% had the right sign.", "doubts": ["Some of these results are doubtful; see the notes after them."], "results": {"r²SCAN": {"ballistic_conductance_along": {"[110]": {"in_quanta_of_2e2_over_h": 5.78, "per_area_of_the_cross_section_per_fOhm_m2": 0.52, "the_bulk's_per_fOhm_m2": 0.89, "over_the_bulk's": 0.584, "quanta_with_the_chemical_potential_shifted_by_eV": {"-0.2": 5.88, "-0.1": 5.96, "+0.1": 6.55, "+0.2": 5.14}, "conductivity_over_the_bulk's_if_all_states_had_one_lifetime": 0.524}}, "density_of_states_at_the_chemical_potential_per_eV_and_atom_of_the_conductor": 0.404, "the_bulk's_density_of_states": 0.376, "work_function_eV": 4.27, "excess_energy_eV_per_atom": 0.608, "excess_energy_per_nominal_surface_J_m2": 1.49}, "PBEsol": {"lengths_scaled_by": 0.9993, "ballistic_conductance_along": {"[110]": {"in_quanta_of_2e2_over_h": 6.42, "per_area_of_the_cross_section_per_fOhm_m2": 0.578, "the_bulk's_per_fOhm_m2": 0.89, "over_the_bulk's": 0.65, "quanta_with_the_chemical_potential_shifted_by_eV": {"-0.2": 5.81, "-0.1": 6.1, "+0.1": 6.6, "+0.2": 5.38}, "conductivity_over_the_bulk's_if_all_states_had_one_lifetime": 0.547}}, "density_of_states_at_the_chemical_potential_per_eV_and_atom_of_the_conductor": 0.465, "the_bulk's_density_of_states": 0.392, "work_function_eV": 4.28, "excess_energy_eV_per_atom": 0.614, "excess_energy_per_nominal_surface_J_m2": 1.51}, "RPBE": {"lengths_scaled_by": 1.0129, "ballistic_conductance_along": {"[110]": {"in_quanta_of_2e2_over_h": 6.27, "per_area_of_the_cross_section_per_fOhm_m2": 0.549, "the_bulk's_per_fOhm_m2": 0.865, "over_the_bulk's": 0.635, "quanta_with_the_chemical_potential_shifted_by_eV": {"-0.2": 6.09, "-0.1": 6.07, "+0.1": 6.54, "+0.2": 5.05}, "conductivity_over_the_bulk's_if_all_states_had_one_lifetime": 0.552}}, "density_of_states_at_the_chemical_potential_per_eV_and_atom_of_the_conductor": 0.481, "the_bulk's_density_of_states": 0.403, "work_function_eV": 4.13, "excess_energy_eV_per_atom": 0.499, "excess_energy_per_nominal_surface_J_m2": 1.19}, "PBEsol+SOC": {"lengths_scaled_by": 0.9993, "ballistic_conductance_along": {"[110]": {"in_quanta_of_2e2_over_h": 6.1, "per_area_of_the_cross_section_per_fOhm_m2": 0.55, "the_bulk's_per_fOhm_m2": 0.857, "over_the_bulk's": 0.642, "quanta_with_the_chemical_potential_shifted_by_eV": {"-0.2": 6.16, "-0.1": 6.0, "+0.1": 5.41, "+0.2": 4.75}, "conductivity_over_the_bulk's_if_all_states_had_one_lifetime": 0.507}}, "density_of_states_at_the_chemical_potential_per_eV_and_atom_of_the_conductor": 0.486, "the_bulk's_density_of_states": 0.395}}, "agreement_on_the_conductance_per_area": {"[110]": {"range_across_methods_as_percent_of_their_mean": 11, "it_is": "below the bulk's in every method"}}, "inside_the_wire": {"about": "In r²SCAN. The shares of the conductance along [110] weigh each state by its projections on the atoms' spheres, which favour d orbitals.", "a_bond_joins_atoms_of_the_ideal_cut_within_A": 3.07, "percent_of_the_bulk's_bonds_lost": 26, "mean_change_in_a_bond's_length_percent": -2.2, "widest_distance_across_between_nuclei_A": 8.1, "percent_of_atoms_that_lost_a_bond": 76, "percent_of_the_conductance_on_those": 87}, "structure_in_r²SCAN": {"repeat_A": [[4.172, 0.0, 0.0]], "currents'_directions": {"[110]": [1.0, 0.0, 0.0]}, "atoms_A": [["Pt", 0.095, 4.89, 8.757], ["Al", 2.181, 6.13, 9.63], ["Al", 2.181, 3.865, 8.034], ["Al", 0.095, 7.273, 7.896], ["Al", 0.095, 4.634, 6.15], ["Al", 0.095, 4.882, 11.291], ["Al", 0.095, 2.349, 9.393], ["Pt", 2.181, 8.467, 8.812], ["Pt", 2.181, 6.146, 12.106], ["Pt", 2.181, 3.3, 5.698], ["Pt", 2.181, 1.474, 8.289], ["Pt", 0.095, 6.961, 5.415], ["Al", 2.181, 8.082, 6.299], ["Al", 2.18, 8.608, 11.377], ["Al", 2.181, 5.693, 4.772], ["Pt", 0.095, 2.441, 11.831], ["Al", 2.181, 3.651, 12.589], ["Al", 0.095, 9.218, 9.895], ["Al", 0.095, 1.953, 6.687], ["Al", 2.181, 1.409, 10.855], ["Al", 0.095, 7.419, 12.449]]}, "notes_on_the_results": {"doubts": ["An atom moved by 2.2 Å from the ideal cut, so this has partly rebuilt itself, and may no longer have the named faces or the crystal's packing."]}, "run_times": ["r²SCAN relaxation of a bulk crystal, in VASP, 2 runs (3 atoms): 27 to 54 s each on 16 vCPUs (Intel Xeon).", "r²SCAN bands of a bulk crystal, in VASP (3 atoms): 103 s on 32 vCPUs (Intel Xeon).", "PBEsol relaxation of a bulk crystal, in VASP, 2 runs (3 atoms): 10 to 24 s each on 16 vCPUs (Intel Xeon).", "PBEsol bands of a bulk crystal, in VASP (3 atoms): 41 s on 32 vCPUs (AMD EPYC).", "RPBE relaxation of a bulk crystal, in VASP, 2 runs (3 atoms): 9 to 19 s each on 16 vCPUs (AMD EPYC, Intel Xeon).", "RPBE bands of a bulk crystal, in VASP (3 atoms): 67 s on 32 vCPUs (AMD EPYC).", "PBEsol bands with spin–orbit coupling of a bulk crystal, in VASP (3 atoms): 295 s on 32 vCPUs (Intel Xeon).", "PBEsol relaxation of a wire, in VASP, which ended unfinished (21 atoms): 842 s on 32 vCPUs (AMD EPYC).", "PBEsol relaxation of a wire, in VASP, 2 runs (21 atoms): 210 to 527 s each on 32 vCPUs (Intel Xeon).", "r²SCAN relaxation of a wire, in VASP (21 atoms): 879 s on 32 vCPUs (AMD EPYC).", "r²SCAN single point of a wire, in VASP, 4 runs (21 atoms): 397 to 584 s each on 32 vCPUs (AMD EPYC, Intel Xeon).", "r²SCAN bands of a wire, in VASP (21 atoms): 734 s on 32 vCPUs (AMD EPYC).", "r²SCAN single point of a bulk crystal, in VASP (3 atoms): 123 s on 16 vCPUs (Intel Xeon).", "PBEsol bands of a wire, in VASP (21 atoms): 364 s on 32 vCPUs (Intel Xeon).", "PBEsol single point of a bulk crystal, in VASP (3 atoms): 43 s on 16 vCPUs (Intel Xeon).", "RPBE bands of a wire, in VASP (21 atoms): 443 s on 32 vCPUs (AMD EPYC).", "RPBE single point of a bulk crystal, in VASP (3 atoms): 90 s on 16 vCPUs (AMD EPYC).", "PBEsol bands with spin–orbit coupling of a wire, in VASP (21 atoms): 1,638 s on 32 vCPUs (AMD EPYC)."]}